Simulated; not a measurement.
{"formula": "NiZr6Cl15", "space_group": "Im-3m", "property": "a calculation that gave no result", "of": {"calculation": "the phonons' Boltzmann equation", "settings": {"functional": "r2SCAN", "temperature": 300, "grain": 100}}, "method": {"name": "the phonons' Boltzmann equation, for the crystal as relaxed in r²SCAN", "program": "dft"}, "notes": ["The remaining notes are on the crystal's structure and ground state.", "Without a U, r²SCAN can turn an insulating oxide or halide with moments into a metal.", "r²SCAN can give a metal moments that are too large, or that the real one lacks, and can choose the wrong order."], "caution": "The crystal's structure or ground state is in some doubt; see the notes after the results.", "structure": {"cell": {"a": 10.272}, "sites": [["Ni", "2a", 0, 0, 0], ["Zr", "12e", 0.2416, 0, 0], ["Cl", "6b", 0, 0.5, 0.5], ["Cl", "24h", 0, 0.2476, 0.2476]], "relaxed_in": "r²SCAN", "starting_structure": "a calculated one from the Materials Project"}, "ground_state": {"method": "r²SCAN", "program": "dft", "energy_above_hull_meV_per_atom": 0, "magnetic_order": "ferromagnetic", "kind_of_order_is_decided_in_this_method": false}, "notes_on_the_results": {"notes": ["The conductivity isn't settled, since in 1 of the first 2 pairs of displaced supercells the electrons settled with other magnetic moments than the crystal's at rest. The supercells have other k-points and another smearing than the ground state, which can change a metal's moments too.", "The remaining notes are on the crystal's structure and ground state.", "The magnetic order is undecided, since the lowest states are too close to rank with confidence.", "The ground state's Fermi level lies about 0.2 eV above a gap of about 0.9 eV, with 1 electron between them for every 22 atoms."]}, "run_times": {"this_calculation": ["Drawing of randomly displaced supercells: 1 s on 4 vCPUs (Intel Xeon).", "r²SCAN single point, 4 runs (spin-polarised): from 98 s (66 atoms, 18 k-points) to 3.4 min (110 atoms, 12 k-points) on 16 vCPUs (AMD EPYC), summing to 10 min.", "Together these used 2.7 vCPU-hours."]}}